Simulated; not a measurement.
{"formula": "Cu2CdO4", "space_group": "I4_1/amd", "property": "refractive index and optical absorption", "method": {"name": "r²SCAN by independent particles, moved to HSE06's gap, without excitons, local fields, phonons or spin–orbit coupling", "program": "dft"}, "notes": ["The onsets share the error of HSE06's gap. In our one test on a compound with trivalent Cu, Ag or Au, the mixed-valent AgO, HSE06's gap was a few tenths of an eV narrower than the measured one, though it often overstates other metals' gaps between d levels.", "Coordinates of k are in the reciprocal axes of the conventional cell.", "The remaining notes are on the crystal's structure and ground state.", "The gap of an oxide of Zn, Cd, In or tetravalent Sn in r²SCAN is often half the real one."], "caution": "Some of these results are doubtful; see the notes after them.", "structure": {"origin_choice": 2, "cell": {"a": 5.452, "c": 11.532}, "sites": [["Cu", "8c", 0, 0, 0], ["Cd", "4b", 0, 0.25, 0.375], ["O", "16h", 0, 0.0279, 0.7609]], "relaxed_in": "r²SCAN", "starting_structure": "a calculated one from the Alexandria database"}, "values": {"refractive_index_at_long_wavelengths": 2.36, "electronic_permittivity": 5.55, "refractive_index_at_589_nm": 2.56, "refractive_index_at_589_nm_by_polarisation": {"across c": 2.8, "along c": 2.02}, "birefringence_at_long_wavelengths": 0.654, "birefringence_at_589_nm": 0.78, "abbe_number": null, "onset_of_direct_absorption_at_1_per_μm_eV": 2.76, "onset_above_band_gap_eV": 0.35, "onset_of_direct_absorption_at_10_per_μm_eV": 2.89, "direct_absorption_at_589_nm_per_μm": 0, "efficiency_of_an_ideal_solar_cell_0.5_μm_thick_by_direct_absorption_percent": 6.8}, "ground_state": {"method": "r²SCAN", "program": "dft", "energy_above_hull_meV_per_atom": 76, "magnetic_order": "none"}, "notes_on_the_results": {"notes": ["The shift to HSE06's gap, of 1.57 eV, is probably set by d or f levels. It would then be false for the other transitions, and this spectrum far from the real one.", "Every transition is moved up by 1.57 eV, which makes the least direct gap 2.72 eV, as in HSE06. The band gap in HSE06 is 2.41 eV, and without phonons nothing is absorbed between the two.", "The transition across r²SCAN's least direct gap, at a point near k = (0.43, 0.43, 0.47), is forbidden or nearly so: its Kane energy 2|p|²/m is under 0.01 eV. The first transition at that point whose mean Kane energy is 1 eV or more lies 2.01 eV higher.", "The polarisations' onsets lie close together: their spread, from where one reaches 1 per μm to where all do, is 0.04 eV.", "Up to 10 eV, the mean ε₂, smoothed, has peaks of 11 at 4.2 eV, 8.9 at 4.8 eV and 3.8 at 6.2 eV.", "The mean index rises by 0.2398 from 656 to 486 nm, for an Abbe number of 6.5, which doesn't count, since the crystal absorbs at or near those wavelengths.", "Sunlight (AM1.5G) offers 7.3 mA/cm² above the band gap of 2.41 eV, of which a film 500 nm thick on a mirror, with no reflection at its front, absorbs 3.5 by direct transitions. With only the radiative loss of a perfect absorber with that gap, a film's efficiency would be 6.8%. With so indirect a gap a real film also absorbs with a phonon's help, as silicon does, and could be far more efficient. That is as uncertain as the absorption near the edge.", "The shift exceeds the gap that it corrects, so the strength of the absorption near the edge is uncertain.", "If this gap lies between the filled and the empty d levels of Cu, HSE06 may overstate it, since in pyrite it sets such levels over 1 eV farther apart than GW does (Zhang and Jiang, 2021, Front. Chem. 9, 747972). The onsets would then be too high, and the index too low.", "In hindsight, the test on AgO probably shows no error of HSE06's.", "The remaining notes are on the crystal's structure and ground state.", "The crystal lies 76 meV per atom above another structure of this formula, one from the Materials Project in space group I4_1/a."], "on_the_method": {"known_error": "In our test on pyrite, in which so large a shift was set by d levels, this method put the edge of absorption over 1 eV too high."}}, "run_times": {"this_property": ["HSE06 single point with band energies (14 atoms, 5×5×5 k-mesh, bands at 7 k-points): 56 s on 16 vCPUs (AMD EPYC).", "r²SCAN single point with independent-particle optics, 2 runs (14 atoms, 200 k-points): 18 s (1 k-point for the optics, 19 empty bands) and 4.9 min (39 empty bands) on 4 vCPUs (AMD EPYC).", "Together these used 36 vCPU-minutes."]}}